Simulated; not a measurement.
{"formula": "LaPt2Au10", "space_group": "Fmmm", "property": "Mössbauer parameters", "of": {"nucleus": "197Au"}, "method": {"name": "r²SCAN", "program": "dft", "known_error": "Those of linear gold(I) were 11 to 38% too small, and those of square-planar gold(III) up to 1.9 mm/s off, most of all where the measured one is near zero."}, "notes": ["Spin–orbit coupling is left out, which can move the gradients at and beside Pt and Au. In our tests it moved some heavy elements' by next to nothing, and Bi's in Bi₂Se₃ by over half.", "Where the asymmetry is near 1, the signs and Vzz's axis say little."], "caution": "Some of these results are doubtful; see the notes after them.", "values": {"sites": {"Au1": {"isomer_shift_mm_per_s": null, "quadrupole_splitting_mm_per_s": -1.81, "Vzz_1e21_V_per_m2": -15.3, "asymmetry": 0.85, "Vzz_axis": "at 39° to its shortest bond (to Au)"}, "Au2": {"isomer_shift_mm_per_s": null, "quadrupole_splitting_mm_per_s": -2.66, "Vzz_1e21_V_per_m2": -25.1, "asymmetry": 0.09, "Vzz_axis": "at 31° to its shortest bond (to Pt)"}, "Au3": {"isomer_shift_mm_per_s": null, "quadrupole_splitting_mm_per_s": 2.14, "Vzz_1e21_V_per_m2": 17.9, "asymmetry": 0.89, "Vzz_axis": "towards a neighbouring Au"}}}, "structure": {"cell": {"a": 5.667, "b": 12.981, "c": 13.391}, "sites": [["La", "4a", 0, 0, 0], ["Pt", "8e", 0.25, 0.25, 0], ["Au", "8d", 0.25, 0, 0.25], ["Au", "16m", 0, 0.1087, 0.3926], ["Au", "16m", 0, 0.1741, 0.1682]], "relaxed_in": "r²SCAN", "starting_structure": "a calculated one from the Alexandria database"}, "ground_state": {"method": "r²SCAN", "program": "dft", "energy_above_hull_meV_per_atom": 50, "magnetic_order": "none"}, "notes_on_the_results": {"notes": ["The parameters are for atoms at rest. Velocities are for the γ ray of 77.3 keV. The splitting has the sign of eQVzz, for the ground level's tabulated quadrupole moment Q of +547 mb (Stone, IAEA, INDC(NDS)-0833, 2021). A site's number counts its element's sites in the structure's order.", "At Au1 the isomer shift comes out as +0.28 mm/s.", "At Au1, a coarser mesh of k-points changes the quadrupole splitting by 0.08 mm/s.", "At Au2 the isomer shift comes out as +0.95 mm/s.", "At Au3 the isomer shift comes out as +0.74 mm/s.", "By Löwdin's projections in the DFT code, Au1's d orbitals hold 9.72 electrons, and dxy + dx²−y² − (dxz + dyz)/2 − dz² is +0.02, with z along the axis of Vzz; Au2's d orbitals hold 9.71 electrons, and dxy + dx²−y² − (dxz + dyz)/2 − dz² is +0.04, with z along the axis of Vzz; Au3's d orbitals hold 9.76 electrons, and dxy + dx²−y² − (dxz + dyz)/2 − dz² is +0.03, with z along the axis of Vzz. These counts move charge from anions to cations, so they compare only between sites with like neighbours, and to about 0.03 electron. A positive imbalance makes Vzz more positive, but uneven p orbitals, which aren't counted, often outweigh it.", "The isomer shift is against a source in Pt, from the density at the nucleus by a straight line that is fitted to the measured shifts of 12 sites. It misses those by nearly a fifth of their range, so the shift isn't given as a value."]}, "run_times": {"this_property": ["r²SCAN single point with electric field gradients (13 atoms, 768 k-points): 3.6 min on 4 vCPUs (Intel Xeon).", "r²SCAN single point with electric field gradients on a coarser k-mesh as a check (13 atoms, 360 k-points): 54 s on 4 vCPUs (Intel Xeon).", "r²SCAN single point (13 atoms, 360 k-points): 28 s on 16 vCPUs (Intel Xeon).", "Together these used 26 vCPU-minutes."]}}